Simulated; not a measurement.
{"formula": "Fe2Pd8Al", "space_group": "C2/m", "property": "plasma frequency and Fermi velocity", "method": {"name": "r²SCAN", "program": "The DFT code and BoltzTraP2 26.3.1", "known_error": "In our tests on 28 metals, its plasma frequencies missed the measured ones by 13% in the median and were mostly too high, most of all in the magnets Fe and FeSn, at 1.7 and 2.6 times the measured."}, "notes": ["BoltzTraP2 interpolated the bands from 2799 irreducible k-points. The sums over the Fermi surface are at 300 K, without spin–orbit coupling. The plasma frequency is Drude's, unscreened. All electrons are taken to have one mean free path λ, which isn't calculated. Correlations that make electrons heavier are left out.", "These are the figures of the magnetic order that is given, and can change much with that order.", "The remaining notes are on the crystal's structure and ground state.", "r²SCAN puts the magnetic metals Cr, Fe and Co too low in energy beside many of their compounds, so one that has been made can seem unstable, most of all where that element is among its competing phases.", "r²SCAN can give a metal moments that are too large, or that the real one lacks, and can choose the wrong order."], "structure": {"cell": {"a": 13.69, "b": 3.982, "c": 6.039, "beta": 105.45}, "sites": [["Fe", "4i", 0.2785, 0, 0.3499], ["Pd", "4i", 0.0986, 0, 0.4596], ["Pd", "4i", 0.1777, 0, 0.9229], ["Pd", "4i", 0.3514, 0, 0.7936], ["Pd", "4i", 0.4579, 0, 0.2612], ["Al", "2a", 0, 0, 0]], "relaxed_in": "r²SCAN", "starting_structure": "a calculated one from the Alexandria database"}, "values": {"plasma_frequency_eV": 4.17, "rms_fermi_velocity_1e5_m_per_s": 4.39, "resistivity_times_mean_free_path_1e-16_ohm_m2": 15.7, "lowest_plasma_frequency_eV": 3.71, "highest_plasma_frequency_eV": 4.5, "resistivity_times_mean_free_path_along_best_axis_1e-16_ohm_m2": 14.6, "resistivity_times_mean_free_path_along_worst_axis_1e-16_ohm_m2": 16.4, "spin_polarisation_of_current_percent": 57}, "ground_state": {"method": "r²SCAN", "program": "dft", "energy_above_hull_meV_per_atom": 29, "magnetic_order": "ferromagnetic"}, "notes_on_the_results": {"notes": ["The plasma frequency is 4.50 eV at 2° from c, 4.26 at 2° from the normal to the bc plane and 3.71 along b, with a root mean square of 4.17.", "The resistivity times λ is 14.6 × 10⁻¹⁶ Ω m² at 2° from c, 16.1 along b and 16.4 at 2° from the normal to the bc plane, with a harmonic mean of 15.7.", "The mean plasma frequency is 3.70 eV for the majority spin and 1.93 eV for the minority spin, which add in squares. In these sums the two spins have 0.15 and 0.35 states per eV and atom, with root-mean-square velocities of 7.09 and 2.43 × 10⁵ m/s. With one relaxation time, the current's spin polarisation is 57%, in favour of the majority spin."]}, "run_times": {"this_property": ["r²SCAN single point with band energies, 17 runs (11 atoms, 640 k-points, spin-polarised): from 36 s (bands at 316 k-points) to 70 s (bands at 320 k-points) on 16 vCPUs (AMD EPYC), summing to 13 min.", "BoltzTraP2, band interpolation and Boltzmann transport, 4 runs (11 atoms, 13 bands): from 12 s (128 irreducible k-points) to 55 s (2,799 irreducible k-points) on 4 vCPUs (AMD EPYC), summing to 94 s.", "Together these used 3.6 vCPU-hours."]}}